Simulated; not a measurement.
{"formula": "CaCo2Si3", "space_group": "Cmcm", "property": "optical response and colour of a metal", "method": {"name": "r²SCAN", "program": "dft", "known_error": "In our tests on 21 metals, its reflectance near 633 nm missed the measured one by 4 percentage points in the median, but by 19 to 28 in copper, TiN and AuAl₂, and in an earlier test by 38 in VN."}, "notes": ["The spectrum is that of independent particles, without local fields or spin–orbit coupling. The free electrons' damping isn't calculated, but taken as 0.1 eV. The transitions between bands are smeared by 0.1 eV, and their lifetimes, which would smooth peaks and dips, are left out.", "A reflectance is a flat surface's at normal incidence, and the colour is that of its mirror reflection in daylight. They and ε are means over polarisations. The film is free-standing and has that mean ε, and the sunlight is AM1.5G. The sphere is far smaller than the wavelength, and a value for a range is a mean over photon energy.", "The lowest plasmon is taken as the first energy at which ε₁ rises through zero with an ε₂ under 2, or under 5 if that zero is sharp. The strongest peak of energy loss can lie far higher. Over 8 eV ε₁ often grazes zero, so the plasmon can be many eV wide, and another zero could have counted. Its energy hasn't been tested against measurement.", "The remaining notes are on the crystal's structure and ground state.", "r²SCAN puts the magnetic metals Cr, Fe and Co too low in energy beside many of their compounds, so one that has been made can seem unstable, most of all where that element is among its competing phases."], "values": {"unscreened_plasma_energy_of_free_electrons_eV": 3.37, "least_unscreened_plasma_energy_over_polarisations_eV": 3.13, "polarisation_of_plasmon_and_onset": "along a", "lowest_plasmon_eV": 17.96, "interband_onset_eV": null, "reflectance_percent": {"450 nm": 43, "550 nm": 47, "633 nm": 50, "650 nm": 51}, "permittivity_at_633_nm": {"ε1": 0.52, "ε2": 17}, "interband_ε2": {"0.5 eV": 45, "0.75 eV": 42, "1 eV": 29, "1.25 eV": 18, "1.5 eV": 18, "2 eV": 16, "3 eV": 12, "5 eV": 9.3}, "colour_CIELAB": {"L*": 74, "a*": 1, "b*": 5, "C*": 5}, "sunlight_absorbed_by_an_opaque_piece_percent": 48, "daylight_through_a_10_nm_film_percent": 30, "width_of_hyperbolic_range_eV": 0.0, "absorption_of_a_small_sphere_in_water_um2_per_um3": {"400 to 700 nm": 16, "700 to 1350 nm": 6.0}, "mean_interband_ε2_from_800_to_2500_nm": 29}, "structure": {"cell": {"a": 9.526, "b": 7.202, "c": 4.972}, "sites": [["Ca", "4c", 0, 0.1562, 0.25], ["Co", "8e", 0.3045, 0, 0], ["Si", "4c", 0, 0.5716, 0.25], ["Si", "8g", 0.1956, 0.7811, 0.25]], "relaxed_in": "r²SCAN", "starting_structure": "a calculated one from the Alexandria database"}, "ground_state": {"method": "r²SCAN", "program": "dft", "energy_above_hull_meV_per_atom": 9, "magnetic_order": "none"}, "notes_on_the_results": {"notes": ["The free electrons' plasma energy is 3.37 eV (3.5 along a, 3.4 along b and 3.1 along c). The plasmon is given for light polarised along a, where the crystal conducts best. That polarisation's ε₁ first rises through zero at 0.75 eV, but with an ε₂ of 37 that is too damped to count as a plasmon. The lowest zero that is sharp, or has little loss, is the plasmon at 17.96 eV.", "Up to 8 eV, the mean ε₂ of the transitions between bands has a local peak of 11 at 5.7 eV. For light polarised along a, the ε₂ of the transitions between bands is already over 1 at 0.3 eV, the lowest energy that is looked at, so no onset is given. A clear window, in which it stays under 1 just above the plasmon, is looked for only where the plasmon lies under 5 eV.", "At 633 nm, by axis, ε is −3.2 + 22i along a, −1.4 + 15i along b and 6.2 + 14i along c. Depending on the polarisation, it reflects 58% along a, 51% along b and 42% along c, a contrast of 16 points.", "The absorption of a small sphere of it in water has no strong, clear peak between 0.5 and 5 eV, but rises to 43 μm² per μm³ by 5 eV. The sphere's plasmon needs ε₁ near −3.5 and a small ε₂.", "From 1.05 eV to 2.87 eV, ε₁ is negative for one polarisation and positive for another, and that is the widest of several such stretches. But to count as hyperbolic it has to be larger in size than ε₂ in both, and no such range is 0.05 eV wide. Within that stretch it comes nearest at 1.31 eV, where ε is 4.4 + 22i along a, −9.9 + 19i along b and 4.8 + 9.1i along c."]}, "run_times": {"this_property": ["r²SCAN single point with independent-particle optics (12 atoms, 360 k-points, 180-point k-mesh for the optics, 141 bands, k·p interpolation between the k-points): 94 s on 4 vCPUs (AMD EPYC)."]}}